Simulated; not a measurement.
{"formula": "La2CuZn4Si3", "space_group": "P-4m2", "property": "optical response and colour of a metal", "method": {"name": "r²SCAN", "program": "dft", "known_error": "In our tests on 21 metals, its reflectance near 633 nm missed the measured one by 4 percentage points in the median, but by 19 to 28 in copper, TiN and AuAl₂, and in an earlier test by 38 in VN."}, "notes": ["The spectrum is that of independent particles, without local fields or spin–orbit coupling. The free electrons' damping isn't calculated, but taken as 0.1 eV. The transitions between bands are smeared by 0.1 eV, and their lifetimes, which would smooth peaks and dips, are left out.", "A reflectance is a flat surface's at normal incidence, and the colour is that of its mirror reflection in daylight. They and ε are means over polarisations. The film is free-standing and has that mean ε, and the sunlight is AM1.5G. The sphere is far smaller than the wavelength, and a value for a range is a mean over photon energy.", "r²SCAN misplaces the f levels of La, so the transitions from or to them are unreliable.", "The lowest plasmon is taken as the first energy at which ε₁ rises through zero with an ε₂ under 2, or under 5 if that zero is sharp. The strongest peak of energy loss can lie far higher. Over 8 eV ε₁ often grazes zero, so the plasmon can be many eV wide, and another zero could have counted. Its energy hasn't been tested against measurement."], "values": {"unscreened_plasma_energy_of_free_electrons_eV": 2.88, "least_unscreened_plasma_energy_over_polarisations_eV": 1.65, "polarisation_of_plasmon_and_onset": "across c", "lowest_plasmon_eV": 14.2, "interband_onset_eV": null, "reflectance_percent": {"450 nm": 53, "550 nm": 53, "633 nm": 54, "650 nm": 54}, "permittivity_at_633_nm": {"ε1": 5.0, "ε2": 24}, "interband_ε2": {"0.5 eV": 39, "0.75 eV": 27, "1 eV": 35, "1.25 eV": 29, "1.5 eV": 25, "2 eV": 24, "3 eV": 18, "5 eV": 8.6}, "colour_CIELAB": {"L*": 78, "a*": -1, "b*": 0, "C*": 1}, "sunlight_absorbed_by_an_opaque_piece_percent": 45, "daylight_through_a_10_nm_film_percent": 19, "width_of_hyperbolic_range_eV": 0.0, "absorption_of_a_small_sphere_in_water_um2_per_um3": {"400 to 700 nm": 12, "700 to 1350 nm": 4.5}, "mean_interband_ε2_from_800_to_2500_nm": 30}, "structure": {"cell": {"a": 4.208, "c": 10.337}, "sites": [["La", "2g", 0, 0.5, 0.2484], ["Cu", "1a", 0, 0, 0], ["Zn", "1c", 0.5, 0.5, 0.5], ["Zn", "1d", 0, 0, 0.5], ["Zn", "2g", 0, 0.5, 0.8746], ["Si", "1b", 0.5, 0.5, 0], ["Si", "2g", 0, 0.5, 0.6372]], "relaxed_in": "r²SCAN", "starting_structure": "a calculated one from the Alexandria database"}, "ground_state": {"method": "r²SCAN", "program": "dft", "energy_above_hull_meV_per_atom": 57, "magnetic_order": "none"}, "notes_on_the_results": {"notes": ["The free electrons' plasma energy is 2.88 eV (3.3 across c and 1.7 along c). The plasmon is given for light polarised across c, where the crystal conducts best. That polarisation's ε₁ first rises through zero at 0.71 eV, but with an ε₂ of 29 that is too damped to count as a plasmon. The lowest zero that is sharp, or has little loss, is the plasmon at 14.20 eV.", "For light polarised across c, the ε₂ of the transitions between bands is already over 1 at 0.3 eV, the lowest energy that is looked at, so no onset is given. A clear window, in which it stays under 1 just above the plasmon, is looked for only where the plasmon lies under 5 eV.", "The absorption of a small sphere of it in water has no strong, clear peak between 0.5 and 5 eV, but rises to 62 μm² per μm³ by 5 eV. The sphere's plasmon needs ε₁ near −3.5 and a small ε₂.", "From 3.06 eV to 3.67 eV, ε₁ is negative for one polarisation and positive for another, and that is the widest of several such stretches. But to count as hyperbolic it has to be larger in size than ε₂ in both, and no such range is 0.05 eV wide. Within that stretch it comes nearest at 3.36 eV, where ε is −4.1 + 19i across c and 1.2 + 14i along c."]}, "run_times": {"this_property": ["r²SCAN single point with independent-particle optics (10 atoms, 300 k-points, 75-point k-mesh for the optics, 130 bands, k·p interpolation between the k-points): 70 s on 4 vCPUs (Intel Xeon)."]}}